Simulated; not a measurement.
{"formula": "CaRhAu", "space_group": "Imma", "property": "optical response and colour of a metal", "method": {"name": "r²SCAN", "program": "dft", "known_error": "In our tests on 21 metals, its reflectance near 633 nm missed the measured one by 4 percentage points in the median, but by 19 to 28 in copper, TiN and AuAl₂, and in an earlier test by 38 in VN."}, "notes": ["The spectrum is that of independent particles, without local fields or spin–orbit coupling. The free electrons' damping isn't calculated, but taken as 0.1 eV. The transitions between bands are smeared by 0.1 eV, and their lifetimes, which would smooth peaks and dips, are left out.", "A reflectance is a flat surface's at normal incidence, and the colour is that of its mirror reflection in daylight. They and ε are means over polarisations. The film is free-standing and has that mean ε, and the sunlight is AM1.5G. The sphere is far smaller than the wavelength, and a value for a range is a mean over photon energy.", "r²SCAN puts the filled d bands of Au too high, so any transitions from them begin too low, in a true metal by some tenths of an eV.", "The lowest plasmon is taken as the first energy at which ε₁ rises through zero with an ε₂ under 2, or under 5 if that zero is sharp. The strongest peak of energy loss can lie far higher. Over 8 eV ε₁ often grazes zero, so the plasmon can be many eV wide, and another zero could have counted. Its energy hasn't been tested against measurement."], "values": {"unscreened_plasma_energy_of_free_electrons_eV": 4.07, "least_unscreened_plasma_energy_over_polarisations_eV": 3.83, "polarisation_of_plasmon_and_onset": "along a", "lowest_plasmon_eV": 10.8, "interband_onset_eV": null, "reflectance_percent": {"450 nm": 55, "550 nm": 61, "633 nm": 63, "650 nm": 64}, "permittivity_at_633_nm": {"ε1": -6.5, "ε2": 18}, "interband_ε2": {"0.5 eV": 67, "0.75 eV": 41, "1 eV": 39, "1.25 eV": 36, "1.5 eV": 26, "2 eV": 18, "3 eV": 9.5, "5 eV": 4.5}, "plasmonic_quality_−ε1/ε2_at_633_nm": 0.36, "colour_CIELAB": {"L*": 82, "a*": -1, "b*": 5, "C*": 5}, "sunlight_absorbed_by_an_opaque_piece_percent": 36, "daylight_through_a_10_nm_film_percent": 26, "width_of_hyperbolic_range_eV": 0.0, "absorption_of_a_small_sphere_in_water_um2_per_um3": {"400 to 700 nm": 21, "700 to 1350 nm": 4.3}, "mean_interband_ε2_from_800_to_2500_nm": 40}, "structure": {"cell": {"a": 5.415, "b": 5.561, "c": 7.647}, "sites": [["Ca", "4e", 0, 0.25, 0.6172], ["Rh", "4c", 0.25, 0.25, 0.25], ["Au", "4a", 0, 0, 0]], "relaxed_in": "r²SCAN", "starting_structure": "a calculated one, made by putting other elements into a structure from the Materials Project or the Crystallography Open Database and relaxing it with the learned potential PET-OMat"}, "ground_state": {"method": "r²SCAN", "program": "dft", "energy_above_hull_meV_per_atom": 21, "magnetic_order": "none"}, "notes_on_the_results": {"notes": ["The free electrons' plasma energy is 4.07 eV (4.5 along a, 3.9 along b and 3.8 along c). The plasmon is given for light polarised along a, where the crystal conducts best. That polarisation's ε₁ first rises through zero at 4.90 eV, but with an ε₂ of 3.5 that is too damped to count as a plasmon. With such a loss a zero counts only if its width is under a fifth of its energy, and this one's width is more than that energy. The lowest zero that is sharp, or has little loss, is the plasmon at 10.80 eV.", "For light polarised along a, the ε₂ of the transitions between bands is already over 1 at 0.3 eV, the lowest energy that is looked at, so no onset is given. A clear window, in which it stays under 1 just above the plasmon, is looked for only where the plasmon lies under 5 eV.", "At 633 nm, depending on the polarisation, it reflects 64% along a, 59% along b and 65% along c, a contrast of 6 points.", "The absorption of a small sphere of it in water has no strong, clear peak between 0.5 and 5 eV, but rises to 84 μm² per μm³ by 5 eV. The sphere's plasmon needs ε₁ near −3.5 and a small ε₂.", "From 4.91 eV to 8 eV, the highest that is looked at, ε₁ is negative for one polarisation and positive for another, and that is the widest of several such stretches. But to count as hyperbolic it has to be larger in size than ε₂ in both, and no such range is 0.05 eV wide. Within that stretch it comes nearest at 5.76 eV, where ε is 0.90 + 3.4i along a, −0.58 + 3.4i along b and −1.0 + 3.8i along c."]}, "run_times": {"this_property": ["r²SCAN single point with independent-particle optics (6 atoms, 8×8×8 k-mesh, 101 bands, k·p interpolation between the k-points): 71 s on 4 vCPUs (AMD EPYC)."]}}